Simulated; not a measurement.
{"formula": "KNb13O33", "space_group": "C2/m", "property": "effective masses", "method": {"name": "r²SCAN without spin–orbit coupling or phonons, as the bare bands' conductivity masses, averaged over each edge's carriers at 300 K", "program": "The DFT code and BoltzTraP2 26.3.1", "known_error": "We have no test on bands as narrow as its holes', whose masses depend strongly on the functional, and whose real carriers often hop as small polarons, while in our tests the electrons' masses of 12 semiconductors were 8% off HSE06's."}, "notes": ["A carrier's mass is the harmonic mean over directions.", "The distance to the next band is the least at one k-point, among the states within 0.1 eV of the edge.", "A density-of-states mass gives the effective density of states at 300 K, and can lie under the conductivity mass where a band isn't parabolic.", "Values are capped at 50 mₑ. A heavier mass is only rough, and the interpolation's noise can make it far too light.", "Coordinates of k are in the reciprocal axes of the conventional cell.", "The remaining notes are on the crystal's structure and ground state.", "The gap in r²SCAN is typically 20 to 30% too narrow, by our tests."], "structure": {"cell": {"a": 22.685, "b": 3.823, "c": 15.42, "beta": 90.95}, "sites": [["K", "2a", 0, 0, 0], ["Nb", "2d", 0, 0.5, 0.5], ["Nb", "4i", 0.2078, 0, 0.1278], ["Nb", "4i", 0.276, 0, 0.3618], ["Nb", "4i", 0.3438, 0, 0.5929], ["Nb", "4i", 0.3613, 0, 0.0312], ["Nb", "4i", 0.4112, 0, 0.8208], ["Nb", "4i", 0.4307, 0, 0.2707], ["O", "2c", 0, 0, 0.5], ["O", "4i", 0.0699, 0, 0.7478], ["O", "4i", 0.1118, 0, 0.1668], ["O", "4i", 0.154, 0, 0.9977], ["O", "4i", 0.1804, 0, 0.4016], ["O", "4i", 0.2339, 0, 0.2368], ["O", "4i", 0.2483, 0, 0.6373], ["O", "4i", 0.2768, 0, 0.0689], ["O", "4i", 0.3047, 0, 0.4729], ["O", "4i", 0.3166, 0, 0.8863], ["O", "4i", 0.3477, 0, 0.3049], ["O", "4i", 0.3696, 0, 0.7108], ["O", "4i", 0.4013, 0, 0.1307], ["O", "4i", 0.4176, 0, 0.5472], ["O", "4i", 0.4259, 0, 0.9497], ["O", "4i", 0.4655, 0, 0.3794], ["O", "4i", 0.4869, 0, 0.7902]], "relaxed_in": "r²SCAN", "starting_structure": "a calculated one from the Materials Cloud three-dimensional crystals database, as copied in the data set Massive Atomic Diversity"}, "values": {"electron_mass_mₑ": 0.91, "electron_masses_by_direction_mₑ": {"along b": 0.45, "along c": 0.93, "along a": "over 50"}, "electron_density_of_states_mass_mₑ": 1.6, "effective_density_of_conduction_states_at_300_K_per_cm3": 4.9e+19, "conduction_bottom_at": "zone-boundary point k = (1, 0, 0)", "distance_to_the_next_conduction_band_eV": 0.11, "hole_mass_mₑ": 7.9, "hole_masses_by_direction_mₑ": {"along b": 2.6, "along c": "over 50", "along a": "over 50"}, "hole_density_of_states_mass_mₑ": 6.7, "effective_density_of_valence_states_at_300_K_per_cm3": 4.3e+20, "valence_top_at": "zone-boundary point k = (0.5, 0.5, 0)", "distance_to_the_next_valence_band_eV": 0.21}, "ground_state": {"method": "r²SCAN", "program": "dft", "energy_above_hull_meV_per_atom": 4, "magnetic_order": "none"}, "notes_on_the_results": {"notes": ["Electrons, whose edge lies at the zone-boundary point k = (1, 0, 0): 0.45 mₑ along b, 0.93 along c and 150 along a, with a harmonic mean of 0.91. Their density-of-states mass, with all bands and valleys, is 1.57 mₑ. At the edge's own wavevector, the next band lies 0.19 eV higher. Among the states within 0.1 eV of the edge, that vertical distance falls to about 0.11 eV.", "Holes, whose edge lies at the zone-boundary point k = (0.5, 0.5, 0): 2.64 mₑ along b, 6300 along c and over 21000 along a, with a harmonic mean of 7.92. Their density-of-states mass, with all bands and valleys, is 6.67 mₑ. At the edge's own wavevector, the next band lies 0.22 eV lower. Among the states within 0.1 eV of the edge, that vertical distance falls to about 0.21 eV."]}, "run_times": {"this_property": ["r²SCAN single point with band energies, 5 runs (47 atoms, 20 k-points): from 25 s (bands at 40 k-points) to 2.7 min (bands at 320 k-points) on 16 vCPUs (AMD EPYC), summing to 8.4 min.", "BoltzTraP2, band interpolation and Boltzmann transport (47 atoms, 9 bands, 401 irreducible k-points): 5 s on 4 vCPUs (AMD EPYC).", "Together these used 2.3 vCPU-hours."]}}